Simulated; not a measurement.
{"property": "adsorption energy", "adsorbate": "Mo(CO)6", "adsorbate_name": "hexacarbonylmolybdenum", "adsorbate_formula": "C6MoO6", "surface": "bare wurtzite ZnO(10-10)", "series": ["Adsorption of compounds of Mo on bare wurtzite ZnO(10-10), changing the ligands", "Adsorption of Mo(CO)6 on the bare nonpolar faces of hexagonal semiconductors, changing the compound", "Adsorption of Mo(CO)6 on bare oxides, changing the oxide", "Adsorption of Mo(CO)6 on wurtzite ZnO(10-10), changing how the surface is ended"], "definition": "The energy of the slab with one adsorbate, less those of the relaxed clean slab and the free adsorbate, so that a negative one means binding. It has no zero-point, thermal or spin–orbit term.", "method": "Plane-wave PAW DFT, with a dipole correction and Gaussian smearing of 0.01 eV, extrapolated to none. r²SCAN+rVV10 relaxed the slabs at a cutoff of 570 eV with the Γ point. rev-vdW-DF2, RPBE-D3, HSE06-D3 and ωB97M-V are self-consistent single points on those structures, at 510 eV (570 for ωB97M-V). D3 is the dftd3 library's, with zero damping for RPBE and Becke–Johnson damping for HSE06. The free adsorbate is in a box, at Γ, relaxed from a conformer that the learned potential OrbMol chose. The DFT code's cutoffs are the middle of a smooth edge, and its single points have its search for lower electronic states. The slab's runs have no spin, and that with the adsorbate was tested for a magnetic state.", "slab": "The slab was cut from the bulk crystal, with 4 bilayers, of which the lowest 2 are held. Its back is bare and relaxed. Its cell has 64 Zn and 64 O, and one adsorbate on one side, which is 0.75 per nm².", "search": "The learned potential PET-MAD with D3 and another learned potential proposed poses from 240 starts and 64 further moves. DFT took a few steps in 10 trials, and went on to relax 3. The search was for the whole molecule, and didn't look for its reactions, whose products may lie much lower. Starts were put in contact, so a barrier may lie between the gas and a structure here.", "known_errors": "Against 25 measured energies of small molecules on bare MgO, TiO₂ and ZnO, r²SCAN+rVV10 passed our check. It missed them by 0.12 eV on average (20% of their mean), always binding too strongly, and changes between like cases by 0.08 eV (23%). The other methods' errors in the energies were 9% in rev-vdW-DF2, 17% in RPBE-D3, 24% in HSE06-D3 and 19% in ωB97M-V. None of those adsorbates had Mo, so this case counts as unchecked. In 76 adsorptions of molecules on silicon and, less often, its oxide and nitride, mostly weak ones, the mean differences from our values corrected to CCSD(T) were 8% (0.05 eV) for r²SCAN+rVV10, 10% for rev-vdW-DF2, 12% for ωB97M-V, 15% for RPBE-D3 and 17% for HSE06-D3. In 70 random cases, two searches that were at least as thorough as this one differed by over 0.05 eV in five (by up to 1.2 eV, or about 50%), and in a sixth only one of them found a minimum with the molecule whole. So a lower structure is missed in a few per cent or more. In 25 cases, 1.3 to 2 times the area moved the energy by 0.02 eV on average (1%), and 0.19 at most. In 27 cases on nine crystalline faces, a slab half as thick again moved it by 0.01 eV on average (1%) and 0.08 at most, but on rutile TiO₂(110) the thickness moved it by up to 0.3 eV (12%).", "adsorption_energy_eV": {"r²SCAN+rVV10": -1.53, "rev-vdW-DF2": -1.09, "RPBE-D3": -0.94, "HSE06-D3": -1.48, "ωB97M-V": -1.43}, "agreement": "The 5 functionals agree on the sign. They span 0.59 eV, or 39% of r²SCAN+rVV10's value.", "log10_of_the_desorption_rate_per_s": {"about": "Only an estimate, which takes the binding energy for the barrier. Its prefactor of 1e16 per second is assumed, and could be off by two or three powers of ten. Each 0.1 eV of error in the energy is about another, and r²SCAN+rVV10 mostly binds too strongly, so the true rate is probably higher, and may lie outside the range. A reaction may come first.", "150 °C": {"r²SCAN+rVV10": -2, "range_over_the_functionals": [-2, 5]}, "300 °C": {"r²SCAN+rVV10": 3, "range_over_the_functionals": [3, 8]}}, "in_r²SCAN+rVV10": {"geometry": {"about": "A bond here is a distance within 0.4 Å of the sum of two covalent radii, or 0.3 Å with H.", "binding": "1 of its C is bonded to 1 O of the surface; its Mo is bonded to 1 Zn of the surface; 1 of its O is bonded to 1 Zn of the surface.", "bonds_to_the_surface": {"adsorbate C (which had bonds to 1 Mo and 1 O) to surface O (which had bonds to 3 Zn)": {"ang": [1.37], "bond_index_ICOBI": [1.09]}, "adsorbate Mo (which had bonds to 6 C) to surface Zn (which had bonds to 3 O)": {"ang": [2.85], "bond_index_ICOBI": [0.13]}, "adsorbate O (which had bonds to 1 C) to surface Zn (which had bonds to 3 O)": {"ang": [2.05], "bond_index_ICOBI": [0.18]}}, "height_of_its_lowest_C_over_the_outermost_O_ang": 1.24, "its_most_changed_bonds_free_and_adsorbed_ang": {"Mo–C": [[2.054, 2.25], [2.054, 2.006], [2.054, 2.006], [2.054, 2.086]], "C–O": [[1.141, 1.241], [1.141, 1.163], [1.141, 1.163], [1.141, 1.135]]}, "angles_free_and_adsorbed_deg": {"at its bonded C": [[179.9], [127.1]]}, "largest_move_in_the_slab_but_for_H_ang": {"Zn": 0.45}, "shortest_distance_to_its_periodic_images_ang": 6.55}, "parts_of_the_energy_eV": {"straining_the_slab": 1.39, "straining_the_adsorbate": 1.59, "joining_the_two_in_those_shapes": -4.51}, "rVV10's_term_within_the_whole_eV": -0.62, "bader_charges_e": {"net_on_the_adsorbate's_atoms": -0.03, "at_its_closest_bonds_before_and_after": {"adsorbate C (which had bonds to 1 Mo and 1 O)": [0.93, 1.24], "surface O (which had bonds to 3 Zn)": [-1.24, -1.26], "adsorbate Mo (which had bonds to 6 C)": [1.45, 1.42], "adsorbate O (which had bonds to 1 C)": [-1.18, -1.25]}}, "dipole_of_the_free_adsorbate_debye": 0.0, "shift_of_the_vacuum_level_on_adsorption_eV": -0.16, "other_relaxed_structures": [{"binding": "1 of its C is bonded to 1 O of the surface; 1 of its O is bonded to 3 Zn of the surface; 2 of its O are each bonded to 1 Zn of the surface. Within the slab 2 Zn–O bonds opened.", "closest_bonds": ["adsorbate C (which had bonds to 1 Mo and 1 O) to surface O (which had bonds to 3 Zn), 1.26 Å", "adsorbate O (which had bonds to 1 C) to surface Zn (which had bonds to 4 O), 2.05 Å"], "energy_from_the_same_zero_eV": -1.3}, {"binding": "Its O is near enough to the surface's Zn for a long or partial bond.", "closest_bonds": ["adsorbate O (which had bonds to 1 C) to surface Zn (which had bonds to 3 O), 2.42 Å"], "energy_from_the_same_zero_eV": -0.93}], "structure": {"about": "In Å, from the slab's nearest atom, with z along the outward normal.", "cell_ang": [[12.903, 0.0, 0.0], [0.0, 10.392, 0.0], [0.0, 0.0, 30.0]], "adsorbate": ["Mo 0.00 -1.20 2.85", "C 1.45 0.06 3.67", "O 2.23 0.77 4.08", "C 0.00 -2.46 4.46", "O 0.00 -3.15 5.37", "C 1.59 -2.24 2.20", "O 2.60 -2.74 1.94", "C -1.43 0.06 3.69", "O -2.21 0.77 4.11", "C 0.00 0.42 1.30", "O 0.00 1.65 1.50", "C -1.59 -2.23 2.20", "O -2.60 -2.74 1.94"], "nearest_atoms_of_the_slab": ["O 0.00 0.00 0.00", "Zn 0.00 3.11 0.05", "Zn -3.21 -2.01 -0.17", "Zn 3.22 -2.01 -0.17", "Zn 0.00 -2.07 0.14", "Zn -1.78 0.56 -0.93", "Zn 1.78 0.56 -0.93", "O 1.54 -2.70 -0.85", "O -1.54 -2.70 -0.85", "O -1.62 2.49 -0.92", "O 1.62 2.49 -0.92", "O 3.21 -5.26 0.04", "O -3.21 -5.25 0.04", "O -3.20 -0.15 0.07", "O 3.20 -0.15 0.07", "Zn 1.56 -4.70 -0.75", "Zn -1.56 -4.70 -0.75", "O 4.84 -2.72 -0.89", "O -4.84 -2.72 -0.89", "O 0.00 4.99 0.08"]}}, "orbital_levels_from_the_vacuum_eV": {"about": "A thin slab's edges differ from a thick crystal's, and may be those of either face. An empty level within 1.2 eV of the vacuum is left out.", "r²SCAN+rVV10": {"clean_slab_over_the_whole_zone": {"highest_filled": -5.9, "lowest_empty": -4.64}, "free_adsorbate": {"highest_filled": -6.56, "lowest_empty": -2.65}, "with_the_adsorbate_on_the_mesh": {"highest_filled": -5.76, "lowest_empty": -4.43, "shares_of_those_on_the_adsorbate": [0.0, 0.01]}}, "HSE06": {"clean_slab_over_the_whole_zone": {"highest_filled": -6.7, "lowest_empty": -4.16}, "free_adsorbate": {"highest_filled": -6.91, "lowest_empty": -2.27}, "with_the_adsorbate_on_the_mesh": {"highest_filled": -6.61, "lowest_empty": -3.98, "shares_of_those_on_the_adsorbate": [0.0, 0.01]}}}, "runs_below": "They are those on the slab with its adsorbate, and any that ran out of memory. The references' had like inputs, and are left out with their warnings. The first steps were stopped after six on purpose, which the DFT code can call a failure.", "run_times": ["relaxations with a learned potential, and not DFT (141 atoms): 23 s on one shared H100.", "search for poses with the learned potential PET-MAD-S 1.6.0 and D3 (141 atoms): 1,088 s on 16 vCPUs (Intel Xeon).", "r²SCAN+rVV10 first steps from several poses in the DFT code, 3 runs (141 atoms): 223 to 594 s each on 8 vCPUs (AMD EPYC, Intel Xeon).", "r²SCAN+rVV10 relaxation, 3 runs (141 atoms): 165 to 283 s each on 8 vCPUs (AMD EPYC).", "r²SCAN+rVV10 single point, 3 runs (141 atoms): 246 to 503 s each on 8 vCPUs (AMD EPYC, Intel Xeon).", "rev-vdW-DF2 and RPBE single points (141 atoms): 46 s on 8 vCPUs (AMD EPYC).", "HSE06 single point (141 atoms): 465 s on 8 vCPUs (AMD EPYC).", "ωB97M-V single point (141 atoms): 2,031 s on 8 vCPUs (AMD EPYC)."]}